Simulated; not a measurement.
{"formula": "Ti3CoPd2", "space_group": "P4/mmm", "property": "optical response and colour of a metal", "method": {"name": "r²SCAN", "program": "dft", "known_error": "In our tests on 21 metals, its reflectance near 633 nm missed the measured one by 4 percentage points in the median, but by 19 to 28 in copper, TiN and AuAl₂, and in an earlier test by 38 in VN."}, "notes": ["The spectrum is that of independent particles, without local fields or spin–orbit coupling. The free electrons' damping isn't calculated, but taken as 0.1 eV. The transitions between bands are smeared by 0.1 eV, and their lifetimes, which would smooth peaks and dips, are left out.", "A reflectance is a flat surface's at normal incidence, and the colour is that of its mirror reflection in daylight. They and ε are means over polarisations. The film is free-standing and has that mean ε, and the sunlight is AM1.5G. The sphere is far smaller than the wavelength, and a value for a range is a mean over photon energy. The dip is the lowest clear local minimum from 390 to 750 nm, and its place is only rough.", "These are the figures of the magnetic order that is given, and can change much with that order. The plasma energy and colour can be far off if the moments are false.", "The lowest plasmon is taken as the first energy at which ε₁ rises through zero with an ε₂ under 2, or under 5 if that zero is sharp. The strongest peak of energy loss can lie far higher. Over 8 eV ε₁ often grazes zero, so the plasmon can be many eV wide, and another zero could have counted. Its energy hasn't been tested against measurement.", "The remaining notes are on the crystal's structure and ground state.", "r²SCAN puts the magnetic metals Cr, Fe and Co too low in energy beside many of their compounds, so one that has been made can seem unstable, most of all where that element is among its competing phases.", "r²SCAN can give a metal moments that are too large, or that the real one lacks, and can choose the wrong order."], "caution": "The crystal's structure or ground state is in some doubt; see the notes after the results.", "structure": {"cell": {"a": 2.949, "c": 10.263}, "sites": [["Ti", "1a", 0, 0, 0], ["Ti", "2g", 0, 0, 0.3533], ["Co", "1d", 0.5, 0.5, 0.5], ["Pd", "2h", 0.5, 0.5, 0.1857]], "relaxed_in": "r²SCAN", "starting_structure": "a calculated one from the Alexandria database"}, "values": {"unscreened_plasma_energy_of_free_electrons_eV": 4.08, "least_unscreened_plasma_energy_over_polarisations_eV": 2.73, "polarisation_of_plasmon_and_onset": "across c", "lowest_plasmon_eV": 12.0, "interband_onset_eV": null, "reflectance_percent": {"450 nm": 46, "550 nm": 43, "633 nm": 49, "650 nm": 50}, "permittivity_at_633_nm": {"ε1": -0.14, "ε2": 14}, "dip_in_reflectance": {"wavelength_nm": 520, "reflectance_percent": 42}, "interband_ε2": {"0.5 eV": 75, "0.75 eV": 55, "1 eV": 39, "1.25 eV": 29, "1.5 eV": 20, "2 eV": 14, "3 eV": 17, "5 eV": 11}, "plasmonic_quality_−ε1/ε2_at_633_nm": 0.01, "colour_CIELAB": {"L*": 72, "a*": 5, "b*": -1, "C*": 6}, "sunlight_absorbed_by_an_opaque_piece_percent": 42, "daylight_through_a_10_nm_film_percent": 32, "width_of_hyperbolic_range_eV": 0.0, "absorption_of_a_small_sphere_in_water_um2_per_um3": {"400 to 700 nm": 15, "700 to 1350 nm": 6.0}, "mean_interband_ε2_from_800_to_2500_nm": 42}, "ground_state": {"method": "r²SCAN", "program": "dft", "energy_above_hull_meV_per_atom": 29, "magnetic_order": "ferromagnetic", "kind_of_order_is_decided_in_this_method": false}, "notes_on_the_results": {"notes": ["The free electrons' plasma energy is 4.08 eV (4.6 across c and 2.7 along c). The plasmon is given for light polarised across c, where the crystal conducts best. That polarisation's ε₁ first rises through zero at 1.84 eV, but with an ε₂ of 15 that is too damped to count as a plasmon. The lowest zero that is sharp, or has little loss, is the plasmon at 12.00 eV.", "Up to 8 eV, the mean ε₂ of the transitions between bands has a local peak of 17 at 3.0 eV. For light polarised across c, the ε₂ of the transitions between bands is already over 1 at 0.3 eV, the lowest energy that is looked at, so no onset is given. A clear window, in which it stays under 1 just above the plasmon, is looked for only where the plasmon lies under 5 eV.", "At 633 nm, by axis, ε is 1.1 + 15i across c and −2.6 + 12i along c. Depending on the polarisation, it reflects 48% across c and 51% along c, a contrast of 3 points.", "The absorption of a small sphere of it in water has no strong, clear peak between 0.5 and 5 eV, but rises to 50 μm² per μm³ by 5 eV. The sphere's plasmon needs ε₁ near −3.5 and a small ε₂.", "From 3.58 eV to 4.42 eV, ε₁ is negative for one polarisation and positive for another, and that is the widest of several such stretches. But to count as hyperbolic it has to be larger in size than ε₂ in both, and no such range is 0.05 eV wide. Within that stretch it comes nearest at 4.29 eV, where ε is −2.7 + 15i across c and 3.2 + 17i along c.", "The remaining notes are on the crystal's structure and ground state.", "The magnetic order is undecided, since the lowest states are too close to rank with confidence."]}, "run_times": {"this_property": ["r²SCAN single point with independent-particle optics (6 atoms, 1,152 k-points, 106 bands, k·p interpolation between the k-points, spin-polarised): 2.4 min on 4 vCPUs (AMD EPYC)."]}}